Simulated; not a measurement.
{"formula": "Cu2CoSiO5", "space_group": "C2/m", "property": "orbital make-up of the electronic states", "method": {"name": "r²SCAN+U (U = 2.3 eV on Co), with Löwdin's projections of the states", "program": "our DFT code", "known_error": "In our tests on eleven compounds of Cr to Ni, VASP's U, which acts on other orbitals than our DFT code's, gave the d states 1 to 9 points more of the valence edge, in one made the lowest empty state another band's, and moved the d states' centre up by up to 0.4 eV and the anion's p down by up to 0.6 in the five where those were compared, while another choice of orbitals often changes a share by 10 to 60% of itself."}, "notes": ["Our DFT code projects the states on free atoms' orbitals, made orthogonal by Löwdin's method, and our own script averages over energy, so counts and shares are approximate.", "A shell's centre is the mean energy of the middle 80% of its filled states, over all its element's atoms, and its marks are the means around their 10% and 90% points. Its count includes its share of the bonds, so a formally empty shell has one too.", "What a shell has below the lowest energy that is counted, as in the 2s bands of N, O and F, is left out, so its count can be short.", "Energies are from the valence-band top, and states are counted down to −12 eV. A shell may have gaps between its marks, so its centre is a mean and needn't be a level. Weight in a distant band can pull a mark far out, and the centre too.", "The U lowers the filled states of the shell that it acts on and raises the empty ones, so these figures depend on its size.", "The shares of the highest filled and the lowest empty state are means over any states that are degenerate with them. Those within 0.3 eV can differ, since a flatter band nearby can outweigh that state.", "The rest of the states lies in shells that aren't named, such as most elements' outer s, or in no orbital, as between the atoms. Most metals' empty p shells aren't projected on, so their neighbours' counts and shares take in part of that weight.", "The remaining notes are on the crystal's structure and ground state.", "r²SCAN binds monovalent Cu in oxides too weakly against divalent Cu and the metal, by about 0.1 eV for each Cu atom in our test against measurement. So it makes Cu₂O unstable against CuO and Cu, though the real one is stable.", "r²SCAN+U can choose the wrong magnetic order, or give one to a crystal that really has none."], "caution": "The crystal's structure or ground state is in some doubt; see the notes after the results.", "values": {"filled_shells": {"Cu 3d": {"electrons_per_atom": 9.2, "centre_eV": -2.41, "lower_mark_eV": -5.2, "upper_mark_eV": -0.9}, "Co 3d": {"electrons_per_atom": 7.2, "centre_eV": -3.23, "lower_mark_eV": -6.0, "upper_mark_eV": -1.1}, "Si 3p": {"electrons_per_atom": 0.9, "centre_eV": -5.79, "lower_mark_eV": -7.1, "upper_mark_eV": -2.6}, "O 2p": {"electrons_per_atom": 5.2, "centre_eV": -4.36, "lower_mark_eV": -7.0, "upper_mark_eV": -1.4}}, "shares_within_0.3_eV_of_the_valence_band_top_percent": {"Cu 3d": 47, "O 2p": 46, "Co 3d": 2, "the rest": 5}, "shares_within_0.3_eV_of_the_conduction_band_bottom_percent": {"Cu 3d": 63, "O 2p": 28, "Si 3p": 1, "Co 3d": 1, "the rest": 8}, "shares_of_the_highest_filled_state_percent": {"O 2p": 52, "Cu 3d": 41, "Co 3d": 1, "the rest": 5}, "shares_of_the_lowest_empty_state_percent": {"Cu 3d": 66, "O 2p": 24, "Si 3p": 1, "Co 3d": 1, "the rest": 9}}, "structure": {"cell": {"a": 9.453, "b": 6.26, "c": 7.899, "beta": 118.43}, "sites": [["Cu", "4e", 0.25, 0.25, 0], ["Cu", "4i", 0.1109, 0, 0.199], ["Co", "4h", 0, 0.2647, 0.5], ["Si", "4i", 0.2724, 0, 0.651], ["O", "4i", 0.1082, 0, 0.4378], ["O", "4i", 0.1272, 0, 0.9681], ["O", "4i", 0.4346, 0, 0.6312], ["O", "8j", 0.2464, 0.218, 0.7482]], "relaxed_in": "r²SCAN+U (U = 2.3 eV on Co)", "starting_structure": "a calculated one from the Open Quantum Materials Database"}, "ground_state": {"method": "r²SCAN+U", "program": "our DFT code", "energy_above_hull_meV_per_atom": 37, "magnetic_order": "antiferromagnetic"}, "notes_on_the_results": {"notes": ["The remaining notes are on the crystal's structure and ground state.", "In its magnetic order, a distortion shifts atoms by up to 0.04 Å, which is averaged out in the structure that is given.", "The electrons with a U may settle in several states, and this is the lowest that a search found in this cell.", "The crystal has moments on Cu, which has no U, and in our tests on such compounds the gap in r²SCAN+U was typically a third of HSE06's."]}, "run_times": {"this_property": ["Our DFT code, r²SCAN+U single point with density of states (36 atoms, 75 k-points, 484-point k-mesh for the density of states, spin-polarised): 3.8 min on 16 vCPUs (AMD EPYC)."]}}